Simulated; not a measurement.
{"formula": "NaPbMnBr5", "space_group": "C2/c", "property": "band gap", "method": {"name": "HSE06, without phonons or spin–orbit coupling, but for the values that name the coupling", "program": "dft", "known_error": "In our tests on 44 magnetic insulators of 3d metals, HSE06 missed the measured gap, mostly an edge of absorption, by 0.7 eV on average, and was usually too wide."}, "notes": ["Excitations within a partly filled d shell can absorb light far below this gap.", "That is with the moments along c, and is only an estimate, since a magnet's band edges may be other states in the two methods.", "Coordinates of k are in the reciprocal axes of the conventional cell.", "The remaining notes are on the crystal's structure and ground state.", "r²SCAN+U+rVV10 can choose the wrong magnetic order, or give one to a crystal that really has none."], "structure": {"cell": {"a": 9.419, "b": 12.202, "c": 10.341, "beta": 114.31}, "sites": [["Na", "4e", 0, 0.3565, 0.25], ["Pb", "4a", 0, 0, 0], ["Mn", "4e", 0, 0.678, 0.25], ["Br", "4e", 0, 0.1171, 0.25], ["Br", "8f", 0.1562, 0.2047, 0.6581], ["Br", "8f", 0.1617, 0.4504, 0.9468]], "relaxed_in": "r²SCAN+U+rVV10 (U = 1.7 eV on Mn)", "starting_structure": "a calculated one from the Alexandria database"}, "values": {"band_gap_eV": 4.1, "gap_type": "direct", "valence_top_at": "zone-boundary point k = (0, 1, 0)", "conduction_bottom_at": "zone-boundary point k = (0, 1, 0)", "least_direct_gap_eV": 4.1, "band_gap_with_spin_orbit_eV": 3.39, "sizes_of_the_largest_moments_within_atomic_spheres_μB": {"Mn": 4.43}}, "ground_state": {"method": "r²SCAN+U+rVV10", "program": "dft", "energy_above_hull_meV_per_atom": 93, "band_gap_eV": 3.62, "band_gap_with_spin_orbit_eV": 2.91, "magnetic_order": "antiferromagnetic"}, "notes_on_the_results": {"notes": ["The conduction bands are as low at a point near k = (0.62, 0.15, 0.02), to within 0.01 eV.", "The gap with spin–orbit coupling is HSE06's, less the 0.71 eV that the coupling takes from the gap in r²SCAN+U+rVV10 on this structure."]}, "run_times": {"this_property": ["HSE06 single point with band energies (16 atoms, 12 k-points, bands at 6 k-points, spin-polarised): 32 s on 16 vCPUs (AMD EPYC).", "PBEsol+U single point (16 atoms, 9 k-points, spin-polarised): 15 s on 4 vCPUs (Intel Xeon).", "HSE06 single point (16 atoms, 12 k-points, spin-polarised): 73 s on 16 vCPUs (Intel Xeon).", "Together these used 29 vCPU-minutes."]}}